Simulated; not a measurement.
{"formula": "C17H13F4NOS", "space_group": "P-1", "property": "Bader charges", "method": {"name": "r²SCAN+rVV10, with Bader's analysis of the density", "program": "our DFT code", "known_error": "In our tests on over 100 crystals, our DFT code's and VASP's mean charges of an element differed by 0.01 e in the median, and by about 0.3 e at most, in perchlorates, where our DFT code's match a calculation with all the electrons."}, "notes": ["Sites are numbered by element in the order of the structure's list, and are given only where an element's atoms differ by 0.05 e or more.", "A Bader charge is not an oxidation state: in a salt it's usually smaller, and in an alloy it also counts how the atoms share the space.", "Our own script averages the atoms' charges, and gives any maximum of the density on a bond between two like atoms of a non-metal or metalloid to those atoms.", "The remaining notes are on the crystal's structure and ground state.", "In a crystal of molecules, the gap in r²SCAN+rVV10 was typically 35 to 45% narrower than by G₀W₀ in our tests."], "structure": {"cell": {"a": 6.134, "b": 9.685, "c": 12.724, "alpha": 82.56, "beta": 80.97, "gamma": 72.19}, "sites": [["C", "2i", 0.0278, 0.0827, 0.313], ["C", "2i", 0.0354, 0.8777, 0.2186], ["C", "2i", 0.0663, 0.0283, 0.7017], ["C", "2i", 0.0824, 0.8125, 0.6039], ["C", "2i", 0.2067, 0.7809, 0.9893], ["C", "2i", 0.196, 0.4271, 0.1003], ["C", "2i", 0.2102, 0.4804, 0.1943], ["C", "2i", 0.2267, 0.0937, 0.2473], ["C", "2i", 0.236, 0.889, 0.1537], ["C", "2i", 0.2504, 0.3295, 0.5707], ["C", "2i", 0.3287, 0.9978, 0.1701], ["C", "2i", 0.3747, 0.6311, 0.823], ["C", "2i", 0.3771, 0.1964, 0.6365], ["C", "2i", 0.3898, 0.6858, 0.9161], ["C", "2i", 0.3984, 0.3451, 0.0457], ["C", "2i", 0.4229, 0.4529, 0.2317], ["C", "2i", 0.432, 0.278, 0.9448], ["H", "2i", -0.0001, 0.2739, 0.3879], ["H", "2i", 0.0382, 0.2052, 0.796], ["H", "2i", 0.0669, 0.8671, 0.5232], ["H", "2i", 0.0308, 0.4488, 0.0716], ["H", "2i", 0.0681, 0.7331, 0.024], ["H", "2i", 0.0543, 0.5438, 0.2386], ["H", "2i", 0.1287, 0.8876, 0.9486], ["H", "2i", 0.2105, 0.6524, 0.7931], ["H", "2i", 0.2664, 0.7628, 0.6098], ["H", "2i", 0.3046, 0.1771, 0.2564], ["H", "2i", 0.3447, 0.2172, 0.7208], ["H", "2i", 0.4305, 0.4972, 0.3045], ["H", "2i", 0.4382, 0.8219, 0.3886], ["O", "2i", 0.2883, 0.2872, 0.8849], ["N", "2i", 0.3371, 0.7964, 0.0719], ["S", "2i", 0.3178, 0.0326, 0.6139], ["F", "2i", 0.0195, 0.3557, 0.5875], ["F", "2i", 0.2952, 0.4494, 0.5946], ["F", "2i", 0.3139, 0.3199, 0.4652], ["F", "2i", 0.478, 0.9887, 0.8909]], "relaxed_in": "r²SCAN+rVV10", "starting_structure": "a measured one from the Crystallography Open Database"}, "values": {"mean_charges_e": {"C": 0.24, "H": 0.08, "O": -1.25, "N": -1.28, "S": 0.13, "F": -0.68}, "charges_of_unlike_sites_e": {"C1": 0.02, "C2": 0.01, "C3": -0.18, "C4": -0.03, "C5": 0.32, "C6": -0.03, "C7": -0.03, "C8": 0.01, "C9": 0.44, "C10": 1.84, "C11": 0.5, "C12": -0.01, "C13": -0.11, "C14": -0.04, "C15": -0.03, "C16": -0.03, "C17": 1.48, "H1": 0.05, "H2": 0.1, "H3": 0.03, "H4": 0.07, "H5": 0.1, "H6": 0.06, "H7": 0.07, "H8": 0.06, "H9": 0.04, "H10": 0.1, "H11": 0.15, "H12": 0.07, "H13": 0.1}, "mean_basin_volumes_Å3": {"C": 9.3, "H": 6.0, "O": 17.5, "N": 10.6, "S": 23.8, "F": 15.1}}, "ground_state": {"method": "r²SCAN+rVV10", "program": "our DFT code", "energy_above_hull_meV_per_atom": 238, "magnetic_order": "none"}, "notes_on_the_results": {"notes": ["The remaining notes are on the crystal's structure and ground state.", "Its volume ends 6% smaller than in the measured structure from which it began. The calculation leaves out thermal and zero-point expansion."]}, "run_times": {"this_property": ["Our DFT code, r²SCAN+rVV10 single point with Bader charges (74 atoms, 72 k-points): 77 s on 16 vCPUs (Intel Xeon)."]}}